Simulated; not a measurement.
{"formula": "Y6Pd5Zn", "space_group": "Cmmm", "property": "Bader charges", "method": {"name": "r²SCAN, with Bader's analysis of the density", "program": "our DFT code", "known_error": "In our tests on over 100 crystals, our DFT code's and VASP's mean charges of an element differed by 0.01 e in the median, and by about 0.3 e at most, in perchlorates, where our DFT code's match a calculation with all the electrons."}, "notes": ["Sites are numbered by element in the order of the structure's list, and are given only where an element's atoms differ by 0.05 e or more.", "A Bader charge is not an oxidation state: in a salt it's usually smaller, and in an alloy it also counts how the atoms share the space.", "Our own script averages the atoms' charges, and gives any maximum of the density on a bond between two like atoms of a non-metal or metalloid to those atoms.", "Electrons between the atoms, as in an electride, count as an atom's unless the density has a maximum there."], "structure": {"cell": {"a": 4.963, "b": 14.91, "c": 7.008}, "sites": [["Y", "4k", 0, 0, 0.2462], ["Y", "8n", 0, 0.332, 0.2494], ["Pd", "2b", 0.5, 0, 0], ["Pd", "4i", 0, 0.1688, 0], ["Pd", "4j", 0, 0.1614, 0.5], ["Zn", "2c", 0.5, 0, 0.5]], "relaxed_in": "r²SCAN", "starting_structure": "a calculated one from the Alexandria database"}, "values": {"mean_charges_e": {"Y": 1.63, "Pd": -1.72, "Zn": -1.14}, "charges_of_unlike_sites_e": {"Pd1": -1.78, "Pd2": -1.65, "Pd3": -1.77}, "mean_basin_volumes_Å3": {"Y": 15.8, "Pd": 28.0, "Zn": 24.1}}, "ground_state": {"method": "r²SCAN", "program": "our DFT code", "energy_above_hull_meV_per_atom": 34, "magnetic_order": "none"}, "run_times": {"this_property": ["Our DFT code, r²SCAN single point with Bader charges (12 atoms, 360 k-points): 15 s on 16 vCPUs (AMD EPYC)."]}}